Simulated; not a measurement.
{"formula": "La5Si2", "space_group": "C2/c", "property": "magnetic moments under pressure", "method": {"name": "r²SCAN, from cells of slightly less and more volume with the shape and atoms relaxed, at 0 K", "program": "dft", "known_error": "In our tests of r²SCAN on three strongly magnetic metals, the net moment's fall with pressure was within 12% of the measured one in two of them, but three times too small in YFe₂, and in 29 crystals whose d ln m/d ln V was 1 or more, another meta-GGA found no magnetic order in half, and typically differed by a factor of two in the rest."}, "caution": "Some of these results are doubtful; see the notes after them.", "structure": {"cell": {"a": 16.497, "b": 6.665, "c": 8.256, "beta": 97.51}, "sites": [["La", "4e", 0, 0.1115, 0.25], ["La", "8f", 0.0911, 0.3771, 0.93], ["La", "8f", 0.2236, 0.0924, 0.318], ["Si", "8f", 0.1043, 0.1913, 0.5872]], "relaxed_in": "r²SCAN", "starting_structure": "a calculated one from the Alexandria database"}, "values": {"log_moment_slope_with_log_volume": null, "hydrostatic_bulk_modulus_GPa": 28.6}, "ground_state": {"method": "r²SCAN", "program": "dft", "energy_above_hull_meV_per_atom": 16, "magnetic_order": "ferromagnetic", "kind_of_order_is_decided_in_this_method": false}, "notes_on_the_results": {"notes": ["With 2% less and more volume (steps of 0.02 in ln V), and the shape and atoms relaxed, in the same magnetic order, the pressure changes by +0.57 and −0.57 GPa, which is a bulk modulus of 28.6 GPa. Each 1% of volume changes a by 0.26%, b by 0.83% and c by −0.08%, and the angles too.", "The integral of the spin density's size, which is 0.31 μB per atom, changes by +1.49% when squeezed and by +0.06% when stretched. Those make no single slope, as where the spin state changes. The squeezed side alone gives a d ln m/d ln V of −0.75 and the stretched side 0.03, and neither counts as a result.", "Its elastic constants give a hydrostatic bulk modulus of 24.0 GPa instead, so the modulus and any slopes are rough.", "The remaining notes are on the crystal's structure and ground state.", "The magnetic order is undecided, since a rougher run with opposed spins, which are slight within the atomic spheres, ended near or below parallel spins and wasn't followed up. DFT often gives a metal weak moments that the real one lacks, so this one's may not be real."]}, "run_times": {"this_property": ["r²SCAN relaxation in a fixed cell, 9 runs (14 atoms, 216 k-points, spin-polarised): from 2.7 min (3 steps) to 4.9 min (5 steps) on 16 vCPUs (AMD EPYC), summing to 32 min."]}}